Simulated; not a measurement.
{"formula": "LaFeSn", "space_group": "P4/nmm", "property": "magnetic ground state among collinear orders", "method": {"name": "r²SCAN", "program": "dft", "known_error": "On metals of V to Ni other than oxides and halides in our tests, it told rightly whether a magnet has a net moment or is an antiferromagnet in 82 of 96, made strong magnets' net moments 14% too large on average, and gave moments to 13 of 22 that have no magnetic order. Its competing phases and elements may have used any of our builds. Put on one zero, their energies agreed within 0.13 meV per atom in nine of ten, but about one magnetic run in fifty ended in another state."}, "notes": ["The moments are spins alone, and a site's is that within a sphere whose radius is about 0.4 of its atom's shortest bond.", "The values with spin–orbit coupling rest on a further run, with no atom moved and the spins started along c. All the others leave it out.", "r²SCAN puts the magnetic metals Cr, Fe and Co too low in energy beside many of their compounds, so one that has been made can seem unstable, most of all where that element is among its competing phases.", "Plain r²SCAN's moments in the antiferromagnetic metals that we tested were about right where the measured ones are large, but 1 to 2 μB too high where those are about 2 μB or less. Plain r²SCAN also gives moments, small or large, to many metals that have no magnetic order."], "caution": "Some of these results are doubtful; see the notes after them.", "structure": {"origin_choice": 2, "cell": {"a": 4.638, "c": 7.113}, "sites": [["La", "2c", 0.25, 0.25, 0.3025], ["Fe", "2a", 0.75, 0.25, 0], ["Sn", "2c", 0.25, 0.25, 0.7928]], "relaxed_in": "r²SCAN", "starting_structure": "a guess, made by putting other elements into a known structure and scaling its cell"}, "values": {"magnetic_order": "antiferromagnetic", "kind_of_order_is_decided_in_this_method": true, "net_moment_μB_per_formula_unit": 0.0, "site_moments_μB": {"La": [0.12, -0.12], "Fe": [2.83, -2.83]}, "with_spin_orbit": {"sizes_of_spin_moments_μB": {"Fe": 2.83}}, "without_it_on_the_same_k_points": {"sizes_of_spin_moments_μB": {"Fe": 2.83}}, "list_of_orders": [{"order": "the ground state's order (spins opposed in half of the Fe–Fe pairs at 3.27 Å, half at 4.63 Å and none at 7.13 Å)", "energy_meV_per_magnetic_atom": -31}, {"order": "spins opposed in half of the Fe–Fe pairs at 3.27 Å, half at 4.63 Å and all at 7.13 Å", "energy_meV_per_magnetic_atom": -30}, {"order": "spins opposed in half of the Fe–Fe pairs at 3.27 Å, half at 4.63 Å and half at 7.13 Å", "energy_meV_per_magnetic_atom": -30}, {"order": "spins opposed in 1/4 of the Fe–Fe pairs at 3.27 Å, half at 4.63 Å and none at 7.13 Å", "energy_meV_per_magnetic_atom": -18.2}, {"order": "parallel spins", "energy_meV_per_magnetic_atom": 0}, {"order": "spins opposed in all of the Fe–Fe pairs at 3.27 Å, none at 4.63 Å and all at 7.13 Å", "energy_meV_per_magnetic_atom": 59}]}, "ground_state": {"method": "r²SCAN", "program": "dft", "energy_above_hull_meV_per_atom": 232}, "notes_on_the_results": {"notes": ["By their coarse meshes of k-points, the list's energies can be several meV off.", "Spins are opposed in half of the Fe–Fe pairs at 3.28 Å and in half at 4.64 Å. The spins form (100) layers 2.3 Å apart, two up and two down.", "This is the lowest state found from 11 collinear starts. The list's distances and energies, per Fe, are from rougher runs with fewer k-points, on the structure relaxed from parallel spins. With the two compared states relaxed and with the full k-points, this state lies 47 meV per Fe below parallel spins. The list leaves out further states, from −4.5 up.", "In its magnetic order, a distortion strains the crystal by up to 1.6% and shifts atoms by up to 0.06 Å, which is averaged out in the structure that is given."]}}